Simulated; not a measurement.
{"formula": "NbGe2", "space_group": "Fddd", "property": "plasma frequency and Fermi velocity", "method": {"name": "r²SCAN", "program": "The DFT code and BoltzTraP2 26.3.1", "known_error": "In our tests on 28 metals, its plasma frequencies missed the measured ones by 13% in the median and were mostly too high, most of all in the magnets Fe and FeSn, at 1.7 and 2.6 times the measured."}, "notes": ["BoltzTraP2 interpolated the bands from 2471 irreducible k-points. The sums over the Fermi surface are at 300 K, without spin–orbit coupling. The plasma frequency is Drude's, unscreened. All electrons are taken to have one mean free path λ, which isn't calculated. Correlations that make electrons heavier are left out."], "structure": {"origin_choice": 2, "cell": {"a": 4.989, "b": 8.879, "c": 8.841}, "sites": [["Nb", "8a", 0.125, 0.125, 0.125], ["Ge", "16f", 0.125, 0.4688, 0.125]], "relaxed_in": "r²SCAN", "starting_structure": "a calculated one from the Alexandria database"}, "values": {"plasma_frequency_eV": 3.66, "rms_fermi_velocity_1e5_m_per_s": 4.98, "resistivity_times_mean_free_path_1e-16_ohm_m2": 20.4, "lowest_plasma_frequency_eV": 2.71, "highest_plasma_frequency_eV": 4.81, "resistivity_times_mean_free_path_along_best_axis_1e-16_ohm_m2": 13.7, "resistivity_times_mean_free_path_along_worst_axis_1e-16_ohm_m2": 31.1}, "ground_state": {"method": "r²SCAN", "program": "dft", "energy_above_hull_meV_per_atom": 38, "magnetic_order": "none"}, "notes_on_the_results": {"notes": ["The plasma frequency is 4.81 eV along b, 3.11 along c and 2.71 along a, with a root mean square of 3.66. On their own k-mesh, these sums have 0.34 states per eV and atom at the Fermi level.", "The resistivity times λ is 13.7 × 10⁻¹⁶ Ω m² along b, 23.9 along c and 31.1 along a, with a harmonic mean of 20.4.", "The remaining notes are on the crystal's structure and ground state.", "The crystal lies 38 meV per atom above another structure of this formula, one from the Materials Project in space group P6_222."]}, "run_times": {"this_property": ["r²SCAN single point with band energies (6 atoms, 8×8×8 k-mesh, bands at 136 k-points): 14 s on 4 vCPUs (AMD EPYC).", "r²SCAN single point with band energies, 6 runs (6 atoms, 8×8×8 k-mesh): from 9 s (bands at 343 k-points) to 24 s (bands at 2,471 k-points) on 16 vCPUs (AMD EPYC), summing to 77 s.", "BoltzTraP2, band interpolation and Boltzmann transport, 4 runs (6 atoms, 4 bands): from 10 s (343 irreducible k-points) to 40 s (2,471 irreducible k-points) on 4 vCPUs (AMD EPYC), summing to 72 s.", "Together these used 26 vCPU-minutes."]}}